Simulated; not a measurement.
{"formula": "K2SO3", "space_group": "P-3m1", "property": "band gap under pressure", "method": {"name": "r²SCAN, from cells of slightly less and more volume with the shape and atoms relaxed, at 0 K", "program": "dft", "known_error": "In our tests of r²SCAN on nine mostly stiff crystals without moments, the gap's dE/d ln V was on average 1.0 eV from the measured one and its dE/dP 7 meV per GPa, though a soft crystal's error per GPa can be many times that."}, "notes": ["The remaining notes are on the crystal's structure and ground state.", "The gap in r²SCAN is typically 20 to 30% too narrow, by our tests."], "caution": "Some of these results are doubtful; see the notes after them.", "values": {"gap_slope_with_pressure_meV_per_GPa": 28.0, "gap_slope_with_log_volume_eV": -0.92, "least_direct_gap_slope_with_log_volume_eV": -1.38, "hydrostatic_bulk_modulus_GPa": 32.8}, "structure": {"cell": {"a": 5.945, "c": 6.953}, "sites": [["K", "1a", 0, 0, 0], ["K", "1b", 0, 0, 0.5], ["K", "2d", "1/3", "2/3", 0.1724], ["S", "2d", "1/3", "2/3", 0.6795], ["O", "6i", 0.1973, 0.8027, 0.7682]], "relaxed_in": "r²SCAN", "starting_structure": "a calculated one from the Materials Project"}, "ground_state": {"method": "r²SCAN", "program": "dft", "energy_above_hull_meV_per_atom": 86, "band_gap_eV": 5.36, "magnetic_order": "none"}, "notes_on_the_results": {"notes": ["With 2% less and more volume (steps of 0.02 in ln V), and the shape and atoms relaxed, the pressure changes by +0.69 and −0.62 GPa, which is a bulk modulus of 32.8 GPa. Each 1% of volume changes a by 0.23% and c by 0.54%.", "The r²SCAN gap changes by +16 meV when squeezed and by −21 meV when stretched, so dE/d ln V is −0.92 eV and dE/dP is 28.0 meV per GPa.", "The least direct gap changes by +25 meV when squeezed and by −30 meV when stretched, so its dE/d ln V is −1.38 eV and its dE/dP is 42.3 meV per GPa.", "A slope of under 1 eV in the volume is within the method's error, so even its sign is unsure."]}, "run_times": {"this_property": ["r²SCAN relaxation in a fixed cell, 5 runs (12 atoms, 243 k-points): from 6 s (1 step) to 10 s (4 steps) on 16 vCPUs (AMD EPYC), summing to 42 s.", "r²SCAN single point with band energies, 3 runs (12 atoms, 4×4×4 k-mesh): from 13 s (bands at 38 k-points) to 16 s (bands at 53 k-points) on 4 vCPUs (AMD EPYC), summing to 43 s.", "Together these used 14 vCPU-minutes."]}}